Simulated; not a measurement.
{"formula": "C6H8MnN8O4", "space_group": "Pnnm", "property": "infrared spectrum", "method": {"name": "r²SCAN+rVV10, from the harmonic vibrations at Γ and the Born charges, with those charges from Berry phases, and with the electronic permittivity in HSE06", "program": "dft", "known_error": "In our tests of r²SCAN on 200 measured infrared and Raman lines of 41 crystals, half of the frequencies were within 1.6% and nine in ten within 7%, soft ones worst, but no intensity was compared with a measurement; none of those tests was on a magnet."}, "notes": ["In our tests HSE06's electronic permittivity was 5% below the measured one in MnO, and 7 to 25% below PBEsol+U's in four oxides.", "By symmetry, the optical modes are 23Ag + 23B1g + 16B2g + 16B3g, seen in Raman spectra alone; 15B1u + 25B2u + 25B3u, seen in infrared spectra alone; and 16Au, seen in neither.", "Only a few kinds of bond are examined in naming a mode's motion, so it may also stretch others.", "The magnetic order has less symmetry than the atoms, and the modes are averaged over its domains, so any splitting that it causes is left out.", "The lines are at their harmonic, transverse frequencies, and a negative one is imaginary. Stability away from Γ wasn't calculated. Intensities are areas, averaged over directions and for a mole of the formula as it's written. A relative one has the largest as 100, and is null where symmetry forbids the line. Brackets give the direction of the field that is absorbed. Only the main shares of the kinetic energy are given.", "Harmonic stretches of bonds to H lie several per cent above the real ones.", "The remaining notes are on the crystal's structure and ground state.", "Without a U, the gap in r²SCAN+rVV10 of a compound with moments on an open d shell can be several times too narrow.", "r²SCAN+rVV10 can choose the wrong magnetic order, or give one to a crystal that really has none."], "caution": "Some of these results are doubtful; see the notes after them.", "values": {"infrared_active_lines": 65, "strongest_line_cm-1": 1627, "its_intensity_km_per_mol": 2464, "total_intensity_km_per_mol": 8060, "highest_polar_longitudinal_frequency_cm-1": 3459, "lines": [{"frequency_cm-1": -13, "symmetry": "Au", "relative_intensity": null, "raman_active": false, "kinetic_energy": "O 30%, Mn 26%, N 23%"}, {"frequency_cm-1": 29, "symmetry": "B2u (∥ b)", "relative_intensity": 0, "raman_active": false, "kinetic_energy": "O 27%, N 27%, Mn 23%"}, {"frequency_cm-1": 43, "symmetry": "B3g", "relative_intensity": null, "raman_active": true, "kinetic_energy": "N 54%, C 25%, O 18%", "motion": "shifts C₂H₄N₄ groups"}, {"frequency_cm-1": 44, "symmetry": "B2g", "relative_intensity": null, "raman_active": true, "kinetic_energy": "N 61%, C 21%, O 15%"}, {"frequency_cm-1": 45, "symmetry": "Ag", "relative_intensity": null, "raman_active": true, "kinetic_energy": "N 63%, C 27%", "motion": "shifts C₂H₄N₄ groups"}, {"frequency_cm-1": 55, "symmetry": "B1g", "relative_intensity": null, "raman_active": true, "kinetic_energy": "N 64%, C 28%", "motion": "shifts C₂H₄N₄ groups"}, {"frequency_cm-1": 57, "symmetry": "B2u (∥ b)", "relative_intensity": 0, "raman_active": false, "kinetic_energy": "N 48%, C 23%", "motion": "shifts C₂H₄N₄ groups"}, {"frequency_cm-1": 60, "symmetry": "B3u (∥ a)", "relative_intensity": 0, "raman_active": false, "kinetic_energy": "N 40%, Mn 26%, C 21%"}, {"frequency_cm-1": 65, "symmetry": "Au", "relative_intensity": null, "raman_active": false, "kinetic_energy": "N 66%, C 29%", "motion": "shifts C₂H₄N₄ groups"}, {"frequency_cm-1": 76, "symmetry": "B1u (∥ c)", "relative_intensity": 0, "raman_active": false, "kinetic_energy": "N 54%, C 17%, O 16%"}, {"frequency_cm-1": 83, "symmetry": "B3g", "relative_intensity": null, "raman_active": true, "kinetic_energy": "C 55%, N 27%, H 15%", "motion": "turns C₂H₄N₄ groups"}, {"frequency_cm-1": 85, "symmetry": "Au", "relative_intensity": null, "raman_active": false, "kinetic_energy": "C 51%, N 28%", "motion": "turns C₂H₄N₄ groups"}, {"frequency_cm-1": 87, "symmetry": "B2g", "relative_intensity": null, "raman_active": true, "kinetic_energy": "N 38%, O 31%, C 24%"}, {"frequency_cm-1": 92, "symmetry": "B3u (∥ a)", "relative_intensity": 0, "raman_active": false, "kinetic_energy": "N 36%, Mn 27%, C 20%"}, {"frequency_cm-1": 101, "symmetry": "B1u (∥ c)", "relative_intensity": 0, "raman_active": false, "kinetic_energy": "C 42%, N 26%", "motion": "turns C₂H₄N₄ groups"}, {"frequency_cm-1": 114, "symmetry": "B2g", "relative_intensity": null, "raman_active": true, "kinetic_energy": "C 50%, N 31%", "motion": "turns C₂H₄N₄ groups"}, {"frequency_cm-1": 119, "symmetry": "B1g", "relative_intensity": null, "raman_active": true, "kinetic_energy": "N 48%, O 32%"}, {"frequency_cm-1": 122, "symmetry": "B1u (∥ c)", "relative_intensity": 0, "raman_active": false, "kinetic_energy": "O 29%, N 28%, Mn 19%"}, {"frequency_cm-1": 123, "symmetry": "B3g", "relative_intensity": null, "raman_active": true, "kinetic_energy": "N 53%, O 35%", "motion": "turns C₂H₄N₄ groups"}, {"frequency_cm-1": 129, "symmetry": "B3u (∥ a)", "relative_intensity": 0, "raman_active": false, "kinetic_energy": "O 46%, C 27%, N 23%", "motion": "shifts C₂O₄ groups"}, {"frequency_cm-1": 130, "symmetry": "Au", "relative_intensity": null, "raman_active": false, "kinetic_energy": "O 47%, N 27%, Mn 22%"}, {"frequency_cm-1": 145, "symmetry": "B2u (∥ b)", "relative_intensity": 2, "raman_active": false, "kinetic_energy": "O 35%, C 25%, N 23%"}, {"frequency_cm-1": 149, "symmetry": "B1g", "relative_intensity": null, "raman_active": true, "kinetic_energy": "N 67%, C 26%", "motion": "shifts C₂H₄N₄ groups"}, {"frequency_cm-1": 149, "symmetry": "Ag", "relative_intensity": null, "raman_active": true, "kinetic_energy": "N 63%, C 27%", "motion": "shifts C₂H₄N₄ groups"}, {"frequency_cm-1": 159, "symmetry": "Ag", "relative_intensity": null, "raman_active": true, "kinetic_energy": "N 73%, C 17%", "motion": "turns C₂H₄N₄ groups"}, {"frequency_cm-1": 164, "symmetry": "B3g", "relative_intensity": null, "raman_active": true, "kinetic_energy": "N 52%, O 32%"}, {"frequency_cm-1": 166, "symmetry": "B3u (∥ a)", "relative_intensity": 0, "raman_active": false, "kinetic_energy": "N 50%, C 22%, O 21%", "motion": "turns C₂H₄N₄ groups"}, {"frequency_cm-1": 172, "symmetry": "B2u (∥ b)", "relative_intensity": 3, "raman_active": false, "kinetic_energy": "N 51%, C 18%", "motion": "turns C₂H₄N₄ groups"}, {"frequency_cm-1": 178, "symmetry": "B2g", "relative_intensity": null, "raman_active": true, "kinetic_energy": "N 47%, O 40%"}, {"frequency_cm-1": 187, "symmetry": "Ag", "relative_intensity": null, "raman_active": true, "kinetic_energy": "O 89%", "motion": "turns C₂O₄ groups"}, {"frequency_cm-1": 191, "symmetry": "B1u (∥ c)", "relative_intensity": 0, "raman_active": false, "kinetic_energy": "O 55%, N 22%, Mn 18%", "motion": "bends C₂O₄ groups"}, {"frequency_cm-1": 195, "symmetry": "Au", "relative_intensity": null, "raman_active": false, "kinetic_energy": "O 45%, Mn 37%"}, {"frequency_cm-1": 198, "symmetry": "Au", "relative_intensity": null, "raman_active": false, "kinetic_energy": "N 34%, O 34%, C 18%"}, {"frequency_cm-1": 201, "symmetry": "B1u (∥ c)", "relative_intensity": 6, "raman_active": false, "kinetic_energy": "Mn 30%, O 30%, N 20%"}, {"frequency_cm-1": 211, "symmetry": "B1g", "relative_intensity": null, "raman_active": true, "kinetic_energy": "O 63%, N 27%", "motion": "turns C₂O₄ groups"}, {"frequency_cm-1": 229, "symmetry": "B2u (∥ b)", "relative_intensity": 2, "raman_active": false, "kinetic_energy": "Mn 63%, N 22%"}, {"frequency_cm-1": 232, "symmetry": "B3g", "relative_intensity": null, "raman_active": true, "kinetic_energy": "O 77%", "motion": "turns C₂O₄ groups"}, {"frequency_cm-1": 238, "symmetry": "B2g", "relative_intensity": null, "raman_active": true, "kinetic_energy": "O 82%", "motion": "turns C₂O₄ groups"}, {"frequency_cm-1": 246, "symmetry": "B3u (∥ a)", "relative_intensity": 0, "raman_active": false, "kinetic_energy": "Mn 67%, N 19%"}, {"frequency_cm-1": 278, "symmetry": "Au", "relative_intensity": null, "raman_active": false, "kinetic_energy": "N 52%, H 35%", "motion": "bends C₂H₄N₄ groups"}, {"frequency_cm-1": 278, "symmetry": "B3g", "relative_intensity": null, "raman_active": true, "kinetic_energy": "N 50%, H 28%", "motion": "bends C₂H₄N₄ groups"}, {"frequency_cm-1": 284, "symmetry": "B2g", "relative_intensity": null, "raman_active": true, "kinetic_energy": "N 65%, H 23%", "motion": "bends C₂H₄N₄ groups"}, {"frequency_cm-1": 287, "symmetry": "B2u (∥ b)", "relative_intensity": 0, "raman_active": false, "kinetic_energy": "Mn 55%, O 33%", "motion": "stretches Mn–O"}, {"frequency_cm-1": 289, "symmetry": "B3u (∥ a)", "relative_intensity": 11, "raman_active": false, "kinetic_energy": "Mn 56%, O 31%", "motion": "stretches Mn–O"}, {"frequency_cm-1": 289, "symmetry": "B1u (∥ c)", "relative_intensity": 0, "raman_active": false, "kinetic_energy": "N 64%, H 25%", "motion": "bends C₂H₄N₄ groups"}, {"frequency_cm-1": 355, "symmetry": "B2g", "relative_intensity": null, "raman_active": true, "kinetic_energy": "H 82%", "motion": "bends C₂H₄N₄ groups"}, {"frequency_cm-1": 363, "symmetry": "B3g", "relative_intensity": null, "raman_active": true, "kinetic_energy": "H 75%, N 21%", "motion": "bends C₂H₄N₄ groups"}, {"frequency_cm-1": 365, "symmetry": "B1u (∥ c)", "relative_intensity": 3, "raman_active": false, "kinetic_energy": "H 83%", "motion": "bends C₂H₄N₄ groups"}, {"frequency_cm-1": 372, "symmetry": "Au", "relative_intensity": null, "raman_active": false, "kinetic_energy": "H 77%, N 20%", "motion": "bends C₂H₄N₄ groups"}, {"frequency_cm-1": 390, "symmetry": "B2u (∥ b)", "relative_intensity": 0, "raman_active": false, "kinetic_energy": "O 91%", "motion": "bends C₂O₄ groups"}, {"frequency_cm-1": 392, "symmetry": "B3u (∥ a)", "relative_intensity": 4, "raman_active": false, "kinetic_energy": "O 94%", "motion": "bends C₂O₄ groups"}, {"frequency_cm-1": 429, "symmetry": "B3u (∥ a)", "relative_intensity": 0, "raman_active": false, "kinetic_energy": "N 57%, C 24%, H 18%", "motion": "bends C₂H₄N₄ groups"}, {"frequency_cm-1": 430, "symmetry": "B2u (∥ b)", "relative_intensity": 0, "raman_active": false, "kinetic_energy": "N 55%, C 24%, H 17%", "motion": "bends C₂H₄N₄ groups"}, {"frequency_cm-1": 431, "symmetry": "B1g", "relative_intensity": null, "raman_active": true, "kinetic_energy": "N 57%, C 25%, H 17%", "motion": "bends C₂H₄N₄ groups"}, {"frequency_cm-1": 433, "symmetry": "Ag", "relative_intensity": null, "raman_active": true, "kinetic_energy": "N 58%, C 25%, H 17%", "motion": "bends C₂H₄N₄ groups"}, {"frequency_cm-1": 479, "symmetry": "B2u (∥ b)", "relative_intensity": 7, "raman_active": false, "kinetic_energy": "C 69%, O 30%", "motion": "bends C₂O₄ groups"}, {"frequency_cm-1": 493, "symmetry": "B3u (∥ a)", "relative_intensity": 0, "raman_active": false, "kinetic_energy": "C 66%, O 32%", "motion": "bends C₂O₄ groups"}, {"frequency_cm-1": 505, "symmetry": "Ag", "relative_intensity": null, "raman_active": true, "kinetic_energy": "O 89%", "motion": "bends C₂O₄ groups"}, {"frequency_cm-1": 506, "symmetry": "B1g", "relative_intensity": null, "raman_active": true, "kinetic_energy": "O 89%", "motion": "bends C₂O₄ groups"}, {"frequency_cm-1": 585, "symmetry": "B2g", "relative_intensity": null, "raman_active": true, "kinetic_energy": "O 83%, C 17%", "motion": "bends C₂O₄ groups"}, {"frequency_cm-1": 585, "symmetry": "B3g", "relative_intensity": null, "raman_active": true, "kinetic_energy": "O 83%, C 17%", "motion": "bends C₂O₄ groups"}, {"frequency_cm-1": 638, "symmetry": "B1u (∥ c)", "relative_intensity": 4, "raman_active": false, "kinetic_energy": "N 40%, C 35%, H 25%", "motion": "bends C₂H₄N₄ groups"}, {"frequency_cm-1": 638, "symmetry": "B2g", "relative_intensity": null, "raman_active": true, "kinetic_energy": "N 40%, C 35%, H 25%", "motion": "bends C₂H₄N₄ groups"}, {"frequency_cm-1": 648, "symmetry": "Au", "relative_intensity": null, "raman_active": false, "kinetic_energy": "N 40%, C 37%, H 23%", "motion": "bends C₂H₄N₄ groups"}, {"frequency_cm-1": 648, "symmetry": "B3g", "relative_intensity": null, "raman_active": true, "kinetic_energy": "N 40%, C 37%, H 23%", "motion": "bends C₂H₄N₄ groups"}, {"frequency_cm-1": 693, "symmetry": "Ag", "relative_intensity": null, "raman_active": true, "kinetic_energy": "N 80%", "motion": "bends C₂H₄N₄ groups"}, {"frequency_cm-1": 694, "symmetry": "B1g", "relative_intensity": null, "raman_active": true, "kinetic_energy": "N 80%", "motion": "bends C₂H₄N₄ groups"}, {"frequency_cm-1": 695, "symmetry": "B2u (∥ b)", "relative_intensity": 0, "raman_active": false, "kinetic_energy": "N 81%", "motion": "bends C₂H₄N₄ groups"}, {"frequency_cm-1": 695, "symmetry": "B3u (∥ a)", "relative_intensity": 0, "raman_active": false, "kinetic_energy": "N 81%", "motion": "bends C₂H₄N₄ groups"}, {"frequency_cm-1": 697, "symmetry": "Au", "relative_intensity": null, "raman_active": false, "kinetic_energy": "N 71%, C 19%", "motion": "bends C₂H₄N₄ groups"}, {"frequency_cm-1": 698, "symmetry": "B3g", "relative_intensity": null, "raman_active": true, "kinetic_energy": "N 72%, C 19%", "motion": "bends C₂H₄N₄ groups"}, {"frequency_cm-1": 700, "symmetry": "B1u (∥ c)", "relative_intensity": 0, "raman_active": false, "kinetic_energy": "N 71%, C 20%", "motion": "bends C₂H₄N₄ groups"}, {"frequency_cm-1": 700, "symmetry": "B2g", "relative_intensity": null, "raman_active": true, "kinetic_energy": "N 71%, C 20%", "motion": "bends C₂H₄N₄ groups"}, {"frequency_cm-1": 788, "symmetry": "B1u (∥ c)", "relative_intensity": 7, "raman_active": false, "kinetic_energy": "O 74%, C 25%", "motion": "bends C₂O₄ groups"}, {"frequency_cm-1": 789, "symmetry": "Au", "relative_intensity": null, "raman_active": false, "kinetic_energy": "O 74%, C 25%", "motion": "bends C₂O₄ groups"}, {"frequency_cm-1": 852, "symmetry": "B2g", "relative_intensity": null, "raman_active": true, "kinetic_energy": "C 88%", "motion": "bends C₂O₄ groups"}, {"frequency_cm-1": 852, "symmetry": "B3g", "relative_intensity": null, "raman_active": true, "kinetic_energy": "C 87%", "motion": "bends C₂O₄ groups"}, {"frequency_cm-1": 861, "symmetry": "B3g", "relative_intensity": null, "raman_active": true, "kinetic_energy": "H 72%, C 26%", "motion": "bends C₂H₄N₄ groups"}, {"frequency_cm-1": 862, "symmetry": "Au", "relative_intensity": null, "raman_active": false, "kinetic_energy": "H 74%, C 25%", "motion": "bends C₂H₄N₄ groups"}, {"frequency_cm-1": 864, "symmetry": "B2g", "relative_intensity": null, "raman_active": true, "kinetic_energy": "H 74%, C 25%", "motion": "bends C₂H₄N₄ groups"}, {"frequency_cm-1": 865, "symmetry": "B1u (∥ c)", "relative_intensity": 2, "raman_active": false, "kinetic_energy": "H 74%, C 24%", "motion": "bends C₂H₄N₄ groups"}, {"frequency_cm-1": 898, "symmetry": "Ag", "relative_intensity": null, "raman_active": true, "kinetic_energy": "O 72%, C 26%", "motion": "stretches C–C"}, {"frequency_cm-1": 898, "symmetry": "B1g", "relative_intensity": null, "raman_active": true, "kinetic_energy": "O 72%, C 26%", "motion": "stretches C–C"}, {"frequency_cm-1": 908, "symmetry": "B3g", "relative_intensity": null, "raman_active": true, "kinetic_energy": "H 76%, C 22%", "motion": "bends C₂H₄N₄ groups"}, {"frequency_cm-1": 908, "symmetry": "Au", "relative_intensity": null, "raman_active": false, "kinetic_energy": "H 76%, C 21%", "motion": "bends C₂H₄N₄ groups"}, {"frequency_cm-1": 909, "symmetry": "B1u (∥ c)", "relative_intensity": 3, "raman_active": false, "kinetic_energy": "H 75%, C 22%", "motion": "bends C₂H₄N₄ groups"}, {"frequency_cm-1": 909, "symmetry": "B2g", "relative_intensity": null, "raman_active": true, "kinetic_energy": "H 74%, C 23%", "motion": "bends C₂H₄N₄ groups"}, {"frequency_cm-1": 976, "symmetry": "B1g", "relative_intensity": null, "raman_active": true, "kinetic_energy": "N 72%, C 21%", "motion": "bends C₂H₄N₄ groups"}, {"frequency_cm-1": 977, "symmetry": "B2u (∥ b)", "relative_intensity": 0, "raman_active": false, "kinetic_energy": "N 72%, C 20%", "motion": "bends C₂H₄N₄ groups"}, {"frequency_cm-1": 977, "symmetry": "Ag", "relative_intensity": null, "raman_active": true, "kinetic_energy": "N 72%, C 20%", "motion": "bends C₂H₄N₄ groups"}, {"frequency_cm-1": 977, "symmetry": "B3u (∥ a)", "relative_intensity": 2, "raman_active": false, "kinetic_energy": "N 72%, C 20%", "motion": "bends C₂H₄N₄ groups"}, {"frequency_cm-1": 1017, "symmetry": "B2u (∥ b)", "relative_intensity": 0, "raman_active": false, "kinetic_energy": "H 70%, N 24%", "motion": "bends C₂H₄N₄ groups"}, {"frequency_cm-1": 1018, "symmetry": "B3u (∥ a)", "relative_intensity": 7, "raman_active": false, "kinetic_energy": "H 69%, N 26%", "motion": "bends C₂H₄N₄ groups"}, {"frequency_cm-1": 1029, "symmetry": "Ag", "relative_intensity": null, "raman_active": true, "kinetic_energy": "N 78%, H 19%", "motion": "stretches N–N"}, {"frequency_cm-1": 1030, "symmetry": "B2u (∥ b)", "relative_intensity": 2, "raman_active": false, "kinetic_energy": "N 83%", "motion": "stretches N–N"}, {"frequency_cm-1": 1031, "symmetry": "B1g", "relative_intensity": null, "raman_active": true, "kinetic_energy": "N 78%", "motion": "stretches N–N"}, {"frequency_cm-1": 1031, "symmetry": "B3u (∥ a)", "relative_intensity": 0, "raman_active": false, "kinetic_energy": "N 81%", "motion": "stretches N–N"}, {"frequency_cm-1": 1033, "symmetry": "B1g", "relative_intensity": null, "raman_active": true, "kinetic_energy": "H 63%, N 30%", "motion": "bends C₂H₄N₄ groups"}, {"frequency_cm-1": 1035, "symmetry": "Ag", "relative_intensity": null, "raman_active": true, "kinetic_energy": "H 57%, N 30%", "motion": "bends C₂H₄N₄ groups"}, {"frequency_cm-1": 1085, "symmetry": "B3u (∥ a)", "relative_intensity": 0, "raman_active": false, "kinetic_energy": "C 56%, H 35%", "motion": "bends C₂H₄N₄ groups"}, {"frequency_cm-1": 1087, "symmetry": "Ag", "relative_intensity": null, "raman_active": true, "kinetic_energy": "C 53%, H 39%", "motion": "bends C₂H₄N₄ groups"}, {"frequency_cm-1": 1088, "symmetry": "B2u (∥ b)", "relative_intensity": 3, "raman_active": false, "kinetic_energy": "C 55%, H 36%", "motion": "bends C₂H₄N₄ groups"}, {"frequency_cm-1": 1092, "symmetry": "B1g", "relative_intensity": null, "raman_active": true, "kinetic_energy": "C 52%, H 40%", "motion": "bends C₂H₄N₄ groups"}, {"frequency_cm-1": 1203, "symmetry": "B2u (∥ b)", "relative_intensity": 0, "raman_active": false, "kinetic_energy": "H 57%, N 31%", "motion": "bends C₂H₄N₄ groups"}, {"frequency_cm-1": 1203, "symmetry": "B1g", "relative_intensity": null, "raman_active": true, "kinetic_energy": "H 58%, N 30%", "motion": "bends C₂H₄N₄ groups"}, {"frequency_cm-1": 1205, "symmetry": "Ag", "relative_intensity": null, "raman_active": true, "kinetic_energy": "H 57%, N 31%", "motion": "bends C₂H₄N₄ groups"}, {"frequency_cm-1": 1205, "symmetry": "B3u (∥ a)", "relative_intensity": 2, "raman_active": false, "kinetic_energy": "H 56%, N 31%", "motion": "bends C₂H₄N₄ groups"}, {"frequency_cm-1": 1229, "symmetry": "B3u (∥ a)", "relative_intensity": 2, "raman_active": false, "kinetic_energy": "H 60%, N 29%", "motion": "bends C₂H₄N₄ groups"}, {"frequency_cm-1": 1229, "symmetry": "B2u (∥ b)", "relative_intensity": 0, "raman_active": false, "kinetic_energy": "H 58%, N 30%", "motion": "bends C₂H₄N₄ groups"}, {"frequency_cm-1": 1230, "symmetry": "Ag", "relative_intensity": null, "raman_active": true, "kinetic_energy": "H 60%, N 29%", "motion": "bends C₂H₄N₄ groups"}, {"frequency_cm-1": 1231, "symmetry": "B1g", "relative_intensity": null, "raman_active": true, "kinetic_energy": "H 58%, N 29%", "motion": "bends C₂H₄N₄ groups"}, {"frequency_cm-1": 1332, "symmetry": "Ag", "relative_intensity": null, "raman_active": true, "kinetic_energy": "N 54%, C 38%", "motion": "stretches C–N"}, {"frequency_cm-1": 1332, "symmetry": "B3u (∥ a)", "relative_intensity": 0, "raman_active": false, "kinetic_energy": "N 54%, C 38%", "motion": "stretches C–N"}, {"frequency_cm-1": 1333, "symmetry": "B2u (∥ b)", "relative_intensity": 0, "raman_active": false, "kinetic_energy": "N 54%, C 39%", "motion": "stretches C–N"}, {"frequency_cm-1": 1333, "symmetry": "B1g", "relative_intensity": null, "raman_active": true, "kinetic_energy": "N 54%, C 39%", "motion": "stretches C–N"}, {"frequency_cm-1": 1345, "symmetry": "Au", "relative_intensity": null, "raman_active": false, "kinetic_energy": "O 52%, C 42%", "motion": "stretches C–O symmetrically"}, {"frequency_cm-1": 1345, "symmetry": "B1u (∥ c)", "relative_intensity": 15, "raman_active": false, "kinetic_energy": "O 52%, C 42%", "motion": "stretches C–O symmetrically"}, {"frequency_cm-1": 1361, "symmetry": "B3g", "relative_intensity": null, "raman_active": true, "kinetic_energy": "H 87%", "motion": "bends C₂H₄N₄ groups"}, {"frequency_cm-1": 1362, "symmetry": "B2g", "relative_intensity": null, "raman_active": true, "kinetic_energy": "H 87%", "motion": "bends C₂H₄N₄ groups"}, {"frequency_cm-1": 1369, "symmetry": "B1u (∥ c)", "relative_intensity": 2, "raman_active": false, "kinetic_energy": "H 83%", "motion": "bends C₂H₄N₄ groups"}, {"frequency_cm-1": 1369, "symmetry": "Au", "relative_intensity": null, "raman_active": false, "kinetic_energy": "H 82%", "motion": "bends C₂H₄N₄ groups"}, {"frequency_cm-1": 1396, "symmetry": "B2u (∥ b)", "relative_intensity": 1, "raman_active": false, "kinetic_energy": "N 64%, C 29%", "motion": "stretches C–N"}, {"frequency_cm-1": 1396, "symmetry": "B3u (∥ a)", "relative_intensity": 0, "raman_active": false, "kinetic_energy": "N 64%, C 29%", "motion": "stretches C–N"}, {"frequency_cm-1": 1397, "symmetry": "Ag", "relative_intensity": null, "raman_active": true, "kinetic_energy": "N 63%, C 30%", "motion": "stretches C–N"}, {"frequency_cm-1": 1397, "symmetry": "B1g", "relative_intensity": null, "raman_active": true, "kinetic_energy": "N 64%, C 29%", "motion": "stretches C–N"}, {"frequency_cm-1": 1451, "symmetry": "Ag", "relative_intensity": null, "raman_active": true, "kinetic_energy": "C 63%, O 37%", "motion": "stretches C–O symmetrically"}, {"frequency_cm-1": 1451, "symmetry": "B1g", "relative_intensity": null, "raman_active": true, "kinetic_energy": "C 63%, O 36%", "motion": "stretches C–O symmetrically"}, {"frequency_cm-1": 1479, "symmetry": "B3u (∥ a)", "relative_intensity": 1, "raman_active": false, "kinetic_energy": "N 44%, C 42%", "motion": "stretches C–N"}, {"frequency_cm-1": 1481, "symmetry": "Ag", "relative_intensity": null, "raman_active": true, "kinetic_energy": "N 44%, C 42%", "motion": "stretches C–N"}, {"frequency_cm-1": 1481, "symmetry": "B2u (∥ b)", "relative_intensity": 0, "raman_active": false, "kinetic_energy": "N 44%, C 42%", "motion": "stretches C–N"}, {"frequency_cm-1": 1482, "symmetry": "B1g", "relative_intensity": null, "raman_active": true, "kinetic_energy": "N 44%, C 42%", "motion": "stretches C–N"}, {"frequency_cm-1": 1553, "symmetry": "B3u (∥ a)", "relative_intensity": 0, "raman_active": false, "kinetic_energy": "C 48%, N 31%, H 21%", "motion": "stretches C–N"}, {"frequency_cm-1": 1554, "symmetry": "Ag", "relative_intensity": null, "raman_active": true, "kinetic_energy": "C 48%, N 31%, H 21%", "motion": "stretches C–N"}, {"frequency_cm-1": 1556, "symmetry": "B2u (∥ b)", "relative_intensity": 0, "raman_active": false, "kinetic_energy": "C 49%, N 31%, H 20%", "motion": "stretches C–N"}, {"frequency_cm-1": 1558, "symmetry": "B1g", "relative_intensity": null, "raman_active": true, "kinetic_energy": "C 48%, N 31%, H 20%", "motion": "stretches C–N"}, {"frequency_cm-1": 1627, "symmetry": "B3u (∥ a)", "relative_intensity": 100, "raman_active": false, "kinetic_energy": "C 68%, O 29%", "motion": "stretches C–O antisymmetrically"}, {"frequency_cm-1": 1627, "symmetry": "B2u (∥ b)", "relative_intensity": 0, "raman_active": false, "kinetic_energy": "C 67%, O 28%", "motion": "stretches C–O antisymmetrically"}, {"frequency_cm-1": 1633, "symmetry": "B2g", "relative_intensity": null, "raman_active": true, "kinetic_energy": "C 75%, O 24%", "motion": "stretches C–O antisymmetrically"}, {"frequency_cm-1": 1633, "symmetry": "B3g", "relative_intensity": null, "raman_active": true, "kinetic_energy": "C 75%, O 24%", "motion": "stretches C–O antisymmetrically"}, {"frequency_cm-1": 1695, "symmetry": "B2u (∥ b)", "relative_intensity": 8, "raman_active": false, "kinetic_energy": "H 86%", "motion": "bends C₂H₄N₄ groups"}, {"frequency_cm-1": 1697, "symmetry": "Ag", "relative_intensity": null, "raman_active": true, "kinetic_energy": "H 89%", "motion": "bends C₂H₄N₄ groups"}, {"frequency_cm-1": 1698, "symmetry": "B1g", "relative_intensity": null, "raman_active": true, "kinetic_energy": "H 89%", "motion": "bends C₂H₄N₄ groups"}, {"frequency_cm-1": 1699, "symmetry": "B3u (∥ a)", "relative_intensity": 0, "raman_active": false, "kinetic_energy": "H 86%", "motion": "bends C₂H₄N₄ groups"}, {"frequency_cm-1": 3198, "symmetry": "Ag", "relative_intensity": null, "raman_active": true, "kinetic_energy": "H 90%", "motion": "stretches C–H"}, {"frequency_cm-1": 3198, "symmetry": "B3u (∥ a)", "relative_intensity": 14, "raman_active": false, "kinetic_energy": "H 90%", "motion": "stretches C–H"}, {"frequency_cm-1": 3198, "symmetry": "B1g", "relative_intensity": null, "raman_active": true, "kinetic_energy": "H 90%", "motion": "stretches C–H"}, {"frequency_cm-1": 3198, "symmetry": "B2u (∥ b)", "relative_intensity": 0, "raman_active": false, "kinetic_energy": "H 90%", "motion": "stretches C–H"}, {"frequency_cm-1": 3242, "symmetry": "B2u (∥ b)", "relative_intensity": 1, "raman_active": false, "kinetic_energy": "H 91%", "motion": "stretches C–H"}, {"frequency_cm-1": 3242, "symmetry": "B3u (∥ a)", "relative_intensity": 1, "raman_active": false, "kinetic_energy": "H 91%", "motion": "stretches C–H"}, {"frequency_cm-1": 3242, "symmetry": "B1g", "relative_intensity": null, "raman_active": true, "kinetic_energy": "H 91%", "motion": "stretches C–H"}, {"frequency_cm-1": 3243, "symmetry": "Ag", "relative_intensity": null, "raman_active": true, "kinetic_energy": "H 91%", "motion": "stretches C–H"}, {"frequency_cm-1": 3374, "symmetry": "B2u (∥ b)", "relative_intensity": 46, "raman_active": false, "kinetic_energy": "H 96%", "motion": "stretches N–H symmetrically"}, {"frequency_cm-1": 3380, "symmetry": "Ag", "relative_intensity": null, "raman_active": true, "kinetic_energy": "H 96%", "motion": "stretches N–H symmetrically"}, {"frequency_cm-1": 3380, "symmetry": "B3u (∥ a)", "relative_intensity": 0, "raman_active": false, "kinetic_energy": "H 96%", "motion": "stretches N–H symmetrically"}, {"frequency_cm-1": 3386, "symmetry": "B1g", "relative_intensity": null, "raman_active": true, "kinetic_energy": "H 96%", "motion": "stretches N–H symmetrically"}, {"frequency_cm-1": 3436, "symmetry": "B3g", "relative_intensity": null, "raman_active": true, "kinetic_energy": "H 91%", "motion": "stretches N–H antisymmetrically"}, {"frequency_cm-1": 3436, "symmetry": "B2g", "relative_intensity": null, "raman_active": true, "kinetic_energy": "H 91%", "motion": "stretches N–H antisymmetrically"}, {"frequency_cm-1": 3442, "symmetry": "Au", "relative_intensity": null, "raman_active": false, "kinetic_energy": "H 91%", "motion": "stretches N–H antisymmetrically"}, {"frequency_cm-1": 3442, "symmetry": "B1u (∥ c)", "relative_intensity": 55, "raman_active": false, "kinetic_energy": "H 91%", "motion": "stretches N–H antisymmetrically"}]}, "structure": {"cell": {"a": 5.598, "b": 14.326, "c": 7.051}, "sites": [["Mn", "2a", 0, 0, 0], ["C", "4f", 0, 0.5, 0.3899], ["C", "4g", 0.1597, 0.2944, 0], ["C", "4g", 0.1608, 0.7902, 0], ["O", "8h", 0.1976, 0.4898, 0.3086], ["N", "4g", 0.0239, 0.1534, 0], ["N", "4g", 0.0839, 0.7012, 0], ["N", "4g", 0.2287, 0.2069, 0], ["N", "4g", 0.2398, 0.6248, 0], ["H", "4g", 0.2758, 0.3546, 0], ["H", "4g", 0.3484, 0.8082, 0], ["H", "8h", 0.2058, 0.5847, 0.1165]], "relaxed_in": "r²SCAN+rVV10", "starting_structure": "a measured one from the Crystallography Open Database"}, "ground_state": {"method": "r²SCAN+rVV10", "program": "dft", "energy_above_hull_meV_per_atom": 259, "magnetic_order": "antiferromagnetic"}, "notes_on_the_results": {"notes": ["The Born charges, as means over directions and each element's atoms, are 2.38 for Mn, 0.65 for C, −1.40 for O, −0.41 for N and 0.32 for H. A line's dipole needn't follow from the mean Born charges, since their principal values run from 1.46 to 3.17 for Mn, from 0.02 to 2.94 for C, from −2.26 to −0.81 for O, from −0.83 to −0.05 for N and from 0.06 to 0.83 for H.", "The lowest vibration at Γ, at 13i cm⁻¹, is too near zero to tell whether the crystal would distort."]}, "run_times": {"this_property": ["r²SCAN+rVV10 finite-difference Γ-point phonons with their ground state (108 atoms, 16 k-points, spin-polarised): 64 min on 16 vCPUs (Intel Xeon).", "r²SCAN+rVV10 single point with Berry-phase polarisation, 99 runs (108 atoms, 24 k-points, spin-polarised): 33 s to 4.3 min each on 16 vCPUs, summing to 2.5 h.", "HSE06 single point (108 atoms, 4 k-points, spin-polarised): 93 s on 16 vCPUs (Intel Xeon).", "HSE06 DFPT permittivity and Born charges with their ground state (108 atoms, 4 k-points, further k-points of its own for the field's response, spin-polarised): 11 min on 32 vCPUs (AMD EPYC).", "Together these used 63 vCPU-hours."]}}